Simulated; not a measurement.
{"formula": "LaNi4P2", "space_group": "P4_2/mnm", "property": "Bader charges", "method": {"name": "r²SCAN, with Bader's analysis of the density", "program": "our DFT code", "known_error": "In our tests on over 100 crystals, our DFT code's and VASP's mean charges of an element differed by 0.01 e in the median, and by about 0.3 e at most, in perchlorates, where our DFT code's match a calculation with all the electrons."}, "notes": ["A Bader charge is not an oxidation state: in a salt it's usually smaller, and in an alloy it also counts how the atoms share the space.", "Our own script averages the atoms' charges, and gives any maximum of the density on a bond between two like atoms of a non-metal or metalloid to those atoms.", "Electrons between the atoms, as in an electride, count as an atom's unless the density has a maximum there."], "values": {"mean_charges_e": {"La": 1.49, "Ni": 0.03, "P": -0.81}, "mean_basin_volumes_Å3": {"La": 18.1, "Ni": 11.6, "P": 15.6}}, "structure": {"cell": {"a": 7.33, "c": 3.568}, "sites": [["La", "2a", 0, 0, 0], ["Ni", "8i", 0.1577, 0.587, 0], ["P", "4f", 0.2774, 0.2774, 0]], "relaxed_in": "r²SCAN", "starting_structure": "a calculated one from the Alexandria database"}, "ground_state": {"method": "r²SCAN", "program": "our DFT code", "energy_above_hull_meV_per_atom": 95, "magnetic_order": "none"}, "run_times": {"this_property": ["Our DFT code, r²SCAN single point with Bader charges (14 atoms, 448 k-points): 84 s on 4 vCPUs (Intel Xeon)."]}}